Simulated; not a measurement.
{"what": "Modifying a surface, as before an etch: added H, on bare GaAs(110)", "coverage": "18 H atoms in the cell, which is 13.3 per nm², or 3 for each (1×1) cell of the unreconstructed face", "series": "The coverage changes, through 2, 4, 6, 8, 12, 16, 18 and 24 in the cell.", "method": "Plane-wave PAW DFT in our DFT code, with a smooth cutoff centred on 570 eV, a Γ-centred 3×3 mesh, a dipole correction, and Gaussian smearing of 0.02 eV, extrapolated to zero. Slabs and gases were relaxed in r²SCAN+rVV10. RPBE, rev-vdW-DF2 and HSE06 are single points on the r²SCAN+rVV10 structures and lattice, and of those only rev-vdW-DF2 has dispersion. The cell keeps the untreated lattice, so a modified layer can be strained. Energies have no zero-point, thermal or spin–orbit terms, and none is a barrier. Each slab's energy had a search for lower electronic states, spin-polarised ones included (a lighter one in HSE06). Each gas is the lowest of a few shapes, in each functional's own lowest spin, which needn't be the measured ground state.", "starting_surface": "Ga₃₀As₃₀, over 135.3 Å². The slab was cut from the bulk crystal, with 5 atomic layers and a bare, relaxed back. The lowest 2 are held.", "search": "Basin hopping with short anneals, on the learned potentials PET-MAD-XS and PET-MAD-S (1.6), which have no spin, tried 23,340 structures, with the added atoms on the surface, in its bonds and beneath it. From the lowest, 200 more were tried on another learned potential. The lowest structures on like materials, at a neighbouring coverage (after a further search) and with other added elements were also tried here, first on a learned potential. The surface's own atoms could move, but none was added or lost. A structure didn't count if a molecule had come off (but for a hydride that hydrogen bonds hold), if two like added atoms had bonded, if one lay among the held atoms, or if it stood over 6 Å above the starting top. DFT calculated 20 of them and relaxed 15, with PET-MAD-S choosing the optimiser's steps. The lowest in this cell needn't be the real surface's form, nor one that it can reach.", "known_errors": "This kind's check against measurements passed for structures, and missed for energies and levels. In r²SCAN+rVV10, 25 bond lengths of adatoms on metals, Si and Ge were off by a mean 1.3% (0.03 Å), and the commonest site was right in all 30 layers, though for I on Ni(100) the lowest structure was a rebuilt one, and not the measured overlayer. It overbound H, O, Cl and I on metals by a mean 12% of the bond to the free atom (0.41 eV in 14 cases, against a mark of 8%), and by 28% in the four with a halogen. On those 14, rev-vdW-DF2 erred by 12% and RPBE by 5%. They take the lowest calculated coverage, which can be below the measured one. In r²SCAN+rVV10, eight changes of a work function, ionisation energy or electron affinity were off by a mean 38% (0.51 eV, against a mark of 25%), and 11 of 12 measured signs were right. The largest error was 87% (2.6 eV), for O on diamond, where the search found a rebuilt layer that the real surface needn't have. No binding energy was checked on a semiconductor. Against nine measured enthalpies of reactions among main-group gases, the bare electronic energies were off by a mean 2% (0.16 eV) in r²SCAN+rVV10, 8% in RPBE, 5% in rev-vdW-DF2 and 2% in HSE06. Against four of tungsten's fluorides, which also lack spin–orbit coupling, r²SCAN+rVV10 overbound by a mean 7% (0.9 eV). Removal energies haven't been checked against measurements, and aren't etch rates. They can jump by several eV between coverages, with how well the hole heals. Of about 1,600 whose remaining atoms another calculation also reached, a fifth were over 10% lower with the rest in its lowest known form. RPBE's removal energies can be far below the others'. In one test each on Si, TiN and HfO₂, relaxing the slabs in RPBE at its own volume raised them by 1, 5 and 19% (up to 0.65 eV), which closed under a fifth of that difference. A second search, twice as hard and from another seed, ended over 0.05 eV a cell above or below the first in 3 of 78 plain overlayers, and in 33 of 76 rebuilt layers. Those 33 differed by a median 3% of the mean reaction energy (0.04 eV), and four by over 10%. On the same structures and one k-point, VASP differed from our DFT code by a mean 0.7% in both 173 reaction energies (0.01 eV) and 100 removal energies (0.03 eV). Lower structures can still have been missed. A rebuilt layer's shift of levels depends on the structure that its search ended in, which all the methods share. In 76 such layers a second search moved it by a mean 22% (0.24 eV) in r²SCAN+rVV10, and by up to 2 eV, with a change of sign. It moved 78 plain overlayers' shifts by a mean 4%, and seven of those by 0.05 to 0.5 eV.", "lowest_structure_in_r²SCAN+rVV10": "Back bonds broken in the cell: 3. Added atoms that lie beneath a neighbour: 1. Atoms other than H, N, O, S and halogens that lie over 1.2 Å from the starting places that they best match: 1 As (up to 2.3 Å; 1 lifted by over 1.5 Å, and at most 2.1) and 1 Ga (up to 2.3 Å; 1 lifted by over 1.5 Å, and at most 2.2).", "reaction_energies_eV (negative is downhill)": [{"reaction": "1/2 H₂(g) → H(surface)", "mean_from_the_starting_surface": {"r²SCAN+rVV10": 0.01, "RPBE": 0.14, "rev-vdW-DF2": 0.07, "HSE06": 0.02}, "methods_on_its_sign": "too near zero to tell", "mean_from_16_to_18_in_the_cell": {"r²SCAN+rVV10": 0.29, "RPBE": 0.35, "rev-vdW-DF2": 0.32, "HSE06": 0.28}}, {"reaction": "H(g) → H(surface)", "mean_from_the_starting_surface": {"r²SCAN+rVV10": -2.33, "RPBE": -2.15, "rev-vdW-DF2": -2.36, "HSE06": -2.25}, "methods_on_its_sign": "they agree"}], "taking_off_an_atom": {"about": "The energy to take one atom of the surface into the gas, alone or with ligands from within 5 Å. PET-MAD-S ranked up to 12 unlike atoms that have enough within that reach, mostly with only their own and the nearest others, and DFT relaxed what the easiest of those left behind. That had no further search, so each value is an upper bound on its reaction's energy in this cell. A lone atom was taken from a modified site. Bonds and moves are net changes, since a like atom can drop into the hole. Only these products were tried.", "from_this_surface": [{"leaves_as": "GaH₂(g)", "its_unpaired_electrons_in_r²SCAN+rVV10": 1, "energy_eV": {"r²SCAN+rVV10": 3.88, "RPBE": 3.03, "rev-vdW-DF2": 3.54, "HSE06": 3.69}, "methods_on_the_sign": "they agree", "bonds_cut": {"As–Ga": 2, "Ga–H": 1, "As–H": 1}, "net_bonds_gained_by_the_rest": {"As–H": 2}, "its_ligands": "It had 2 of its 2 ligands, but by the net change it left 1 of those behind, and took 1 from other atoms.", "atoms_tried": 6, "largest_move_of_the_rest_Å": 2.61}, {"leaves_as": "GaH₃(g)", "its_unpaired_electrons_in_r²SCAN+rVV10": 0, "energy_eV": {"r²SCAN+rVV10": 2.35, "RPBE": 1.51, "rev-vdW-DF2": 1.94, "HSE06": 2.11}, "methods_on_the_sign": "they agree", "bonds_cut": {"As–Ga": 2, "As–H": 1}, "net_bonds_gained_by_the_rest": {"As–H": 1, "Ga–H": -1}, "its_ligands": "It had 2 of its 3 ligands, and took 1 from other atoms.", "atoms_tried": 6, "largest_move_of_the_rest_Å": 2.42}, {"leaves_as": "AsH₃(g)", "its_unpaired_electrons_in_r²SCAN+rVV10": 0, "energy_eV": {"r²SCAN+rVV10": 0.35, "RPBE": -0.06, "rev-vdW-DF2": 0.25, "HSE06": 0.19}, "methods_on_the_sign": "they disagree, though the two with dispersion agree", "bonds_cut": {"As–Ga": 1}, "net_bonds_gained_by_the_rest": {"Ga–H": 1}, "its_ligands": "It had 3 of its 3 ligands already.", "atoms_tried": 6, "largest_move_of_the_rest_Å": 3.22}], "from_the_starting_surface": [{"leaves_as": "Ga(g)", "its_unpaired_electrons_in_r²SCAN+rVV10": 1, "energy_eV": {"r²SCAN+rVV10": 5.01, "RPBE": 3.89, "rev-vdW-DF2": 4.36, "HSE06": 4.7}, "methods_on_the_sign": "they agree", "bonds_cut": {"As–Ga": 3}, "net_bonds_gained_by_the_rest": {"As–As": 1}, "atoms_tried": 2, "largest_move_of_the_rest_Å": 1.27}]}, "the_modified_layer": {"about": "All in r²SCAN+rVV10, as means over each group. For the surface's own atoms, two numbers are the values before and after the modification. Bonds are judged by distance. A back bond joins two of the starting surface's atoms, other than H and terminal groups, and counts as broken once it's 25% longer or another atom has gone into it. ICOHP (more negative for a stronger covalent bond, and not a bond energy) and the bond order ICOBI come from our DFT code's own, still provisional projection, and compare only between bonds of the same elements. Bader's charges are left out where their basins are in doubt. Löwdin's depend on the projection, and show only trends.", "added_atoms": [{"atoms": "9 H, bonded to 1 Ga", "height_over_those_Å": 0.96, "Bader_charge_e": -0.37, "Löwdin_charge_e": -0.1, "H–Ga": {"length_Å": 1.554, "ICOHP_eV": -5.79, "ICOBI": 0.91}}, {"atoms": "8 H, bonded to 1 As", "height_over_those_Å": 1.09, "Bader_charge_e": -0.21, "Löwdin_charge_e": 0.04, "H–As": {"length_Å": 1.507, "ICOHP_eV": -6.08, "ICOBI": 0.95}}, {"atoms": "1 H, bonded to 1 As, with at least one of those over 0.6 Å above it", "height_over_those_Å": -0.94, "Bader_charge_e": -0.17, "Löwdin_charge_e": 0.06, "H–As": {"length_Å": 1.495, "ICOHP_eV": -6.42, "ICOBI": 0.96}}], "lowest_and_highest_added_atom_over_the_starting_top_Å": [-1.11, 3.03], "mean_distance_to_the_nearest_like_added_atom_Å": {"H": 2.56}, "the_surface's_atoms": [{"atoms": "6 As, bonded to 1 H of the added atoms", "rise_Å": -0.27, "Bader_charge_e": [-0.65, -0.32], "change_of_Löwdin_charge_e": 0.17, "back_bonds_an_atom": {"before": 3.2, "kept": 3.0, "broken": 0.2}, "kept_back_bonds": {"to": "Ga", "length_Å": [2.438, 2.454], "ICOHP_eV": [-5.19, -4.94], "ICOBI": [0.91, 0.818]}}, {"atoms": "1 lifted As, bonded to 3 H of the added atoms", "rise_Å": 2.08, "Bader_charge_e": [-0.63, 0.75], "change_of_Löwdin_charge_e": 0.53, "back_bonds_an_atom": {"before": 3.0, "kept": 1.0, "broken": 2.0}, "kept_back_bonds": {"to": "Ga", "length_Å": [2.417, 2.571], "ICOHP_eV": [-5.55, -3.85], "ICOBI": [0.987, 0.651]}}, {"atoms": "5 Ga, bonded to 1 H of the added atoms", "rise_Å": 0.39, "Bader_charge_e": [0.69, 0.88], "change_of_Löwdin_charge_e": -0.1, "back_bonds_an_atom": {"before": 3.2, "kept": 3.0, "broken": 0.2}, "kept_back_bonds": {"to": "As", "length_Å": [2.425, 2.45], "ICOHP_eV": [-5.34, -4.87], "ICOBI": [0.908, 0.82]}}, {"atoms": "1 Ga, bonded to 2 H of the added atoms", "rise_Å": 0.75, "Bader_charge_e": [0.68, 0.98], "change_of_Löwdin_charge_e": -0.13, "back_bonds_an_atom": {"before": 3.0, "kept": 2.0, "broken": 1.0}, "kept_back_bonds": {"to": "As", "length_Å": [2.415, 2.482], "ICOHP_eV": [-5.4, -4.49], "ICOBI": [0.914, 0.776]}}, {"atoms": "1 lifted Ga, bonded to 2 H of the added atoms", "rise_Å": 2.21, "Bader_charge_e": [0.68, 1.01], "change_of_Löwdin_charge_e": -0.07, "back_bonds_an_atom": {"before": 3.0, "kept": 2.0, "broken": 1.0}, "kept_back_bonds": {"to": "As", "length_Å": [2.417, 2.509], "ICOHP_eV": [-5.55, -4.37], "ICOBI": [0.987, 0.748]}}], "broken_back_bonds_in_the_cell": 3}, "levels_eV": {"about": "The edges are the highest filled and lowest empty levels on the mesh, from the vacuum over the top face. The whole slab's are often states of its untreated back, so the upper half's take only levels with a third or more of their weight above about the starting slab's middle, and can jump by 1 eV or more as a level crosses that share. They are a thin slab's, which may be surface states, and aren't the bulk's ionisation energy or electron affinity.", "edges": {"r²SCAN+rVV10": {"before": {"whole_slab": [-5.17, -4.08], "upper_half": [-5.17, -4.08]}, "after": {"whole_slab": [-4.66, -3.37], "upper_half": [-4.66, -2.9]}}, "HSE06": {"before": {"whole_slab": [-5.33, -3.91], "upper_half": [-5.33, -3.91]}, "after": {"whole_slab": [-4.87, -3.21], "upper_half": [-4.87, -2.71]}}}, "rise_of_the_vacuum_level_over_the_held_atoms'_potential": {"r²SCAN+rVV10": -0.57, "RPBE": -0.44, "rev-vdW-DF2": -0.47, "HSE06": -0.52}}, "other_structures": {"others_that_r²SCAN+rVV10_relaxed_to_within_0.01_to_0.2_eV_a_cell": 3, "some_with_other_sites_or_bonds (which needn't be the next lowest)": [{"r²SCAN+rVV10_energy_above_this_one_eV_a_cell": 0.14, "added_atoms": "9 H bonded to 1 As; 9 H bonded to 1 Ga. Broken bonds of the surface's own: 3."}]}, "structure": {"about": "Relaxed in r²SCAN+rVV10, in Cartesian Å, and without its 36 deepest atoms.", "cell": [[11.98, 0.0, 0.0], [0.0, 11.295, 0.0], [0.0, 0.0, 28.0]], "added": ["H 1.00 3.32 13.49", "H 2.36 1.52 13.38", "H 10.65 0.77 13.37", "H 7.98 4.71 11.61", "H 2.23 2.94 11.60", "H 4.00 4.68 11.59", "H 8.03 10.34 11.58", "H 11.94 4.69 11.56", "H 0.14 10.64 11.54", "H 4.70 9.87 11.48", "H 6.00 2.21 11.33", "H 6.00 7.83 11.32", "H 9.97 7.86 11.32", "H 2.00 7.86 11.32", "H 9.21 2.62 11.15", "H 2.74 0.32 10.91", "H 1.90 1.82 9.48", "H 0.04 10.65 9.35"], "others": ["As 1.33 2.20 12.54", "Ga 11.36 0.61 12.00", "Ga 4.09 10.95 10.54", "Ga 7.97 11.25 10.32", "As 9.86 1.55 10.31", "Ga 7.97 5.55 10.30", "Ga 4.01 5.54 10.29", "Ga 11.97 5.56 10.27", "As 5.92 1.28 10.14", "As 2.00 6.95 10.12", "As 9.97 6.96 10.11", "As 5.99 6.96 10.10", "As 4.00 9.91 8.29", "As 7.98 9.90 8.26", "As 7.98 4.20 8.26", "As 3.97 4.20 8.25", "Ga 1.98 2.76 8.24", "As 0.02 4.24 8.22", "Ga 5.96 2.79 8.21", "Ga 10.01 2.84 8.19", "Ga 5.98 8.49 8.18", "Ga 9.93 8.46 8.18", "Ga 2.07 8.44 8.18", "As 0.02 9.79 8.11"]}, "run_times": ["r²SCAN+rVV10 relaxation of the starting surface in our DFT code, with other functionals' single points (60 atoms): 781 s on 16 vCPUs (AMD EPYC).", "r²SCAN+rVV10 relaxations of a gas in our DFT code, with other functionals' single points, 6 runs (1 to 4 atoms): 29 to 657 s each on 8 vCPUs (AMD EPYC).", "relaxations with the treatment undone, on the learned potential PET-MAD-S (1.6): 39 s on 16 vCPUs (Intel Xeon).", "r²SCAN+rVV10 relaxations of the surfaces that products leave behind, in our DFT code, with other functionals' single points (59 atoms): 2,454 s on 16 vCPUs (AMD EPYC).", "HSE06 single points in our DFT code, from r²SCAN+rVV10's states (60 atoms): 89 s on one H200.", "basin hopping on the learned potentials PET-MAD-XS and PET-MAD-S (1.6), 3 runs (78 atoms): 1,913 to 3,360 s each on 16 vCPUs (AMD EPYC, Intel Xeon).", "random changes to structures, with no calculation: 5 s on 4 vCPUs (AMD EPYC).", "relaxations with a learned potential, and not DFT, 4 runs (78 atoms): 1 to 17 s each on one shared H100.", "r²SCAN+rVV10 relaxations of a coverage's candidates in our DFT code, with other functionals' single points (78 atoms): 12,540 s on 16 vCPUs (Intel Xeon).", "r²SCAN+rVV10 relaxations of the surfaces that products leave behind, in our DFT code, with other functionals' single points, 2 runs (75 atoms): 4,579 to 8,447 s each on 32 vCPUs (AMD EPYC 9755, Intel Xeon).", "HSE06 single points in our DFT code, from r²SCAN+rVV10's states, 2 runs (75 atoms): 64 to 178 s each on one H100."]}